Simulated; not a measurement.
{"formula": "Fe(SeO3)F", "space_group": "P2_1/c", "property": "magnetocrystalline anisotropy and orbital moments", "method": {"name": "r²SCAN with spin–orbit coupling, in the projected form, by second variation, without the spins' canting", "program": "dft", "known_error": "On insulators with first-row d³ or high-spin d⁵ ions in our tests, it missed the measured anisotropy by up to 0.35 meV per magnetic atom. On eight of those in the DFT code, second variation missed by up to 0.13 meV, which was half of that crystal's measured value, and gave the wrong sign for one with a tiny anisotropy. r²SCAN has no unique form for spins that can tilt. On 60 random magnets with small cells, in the DFT code but with older PAW data and coarser k-meshes, the spin–orbit part in its multicollinear form, which we trust less, differed from the projected form's by a median of 21%, and had the other sign for 6."}, "notes": ["The anisotropy is for 0 K, and includes the dipolar energy. We haven't tested the orbital moments against measurements.", "An element's sites are numbered as they come in the structure.", "The remaining notes are on the crystal's structure and ground state.", "In our tests on oxides, the gap in r²SCAN with a U missed measured ones by 0.5 eV on average, and was about as often too wide as too narrow.", "r²SCAN+U can choose the wrong magnetic order, or give one to a crystal that really has none."], "values": {"anisotropy_constant_MJ_per_m3": 0.092, "anisotropy_energy_meV_per_magnetic_atom": 0.045, "easy_axis": "c", "hard_axis": "b", "direction_is_clear_of_the_known_error": false, "orbital_moments_μB": {"spins along c": {"Fe": 0.016}, "spins along [1 0 0.11]": {"Fe": 0.016}}}, "structure": {"cell": {"a": 5.008, "b": 5.191, "c": 12.386, "beta": 105.5}, "sites": [["Fe", "4e", 0.1179, 0.2456, 0.0727], ["Se", "4e", 0.3184, 0.1438, 0.335], ["O", "4e", 0.0897, 0.0774, 0.21], ["O", "4e", 0.1129, 0.0613, 0.4243], ["O", "4e", 0.4821, 0.1253, 0.6523], ["F", "4e", 0.2371, 0.5645, 0.5075]], "relaxed_in": "r²SCAN+U (U = 2.5 eV on Fe)", "starting_structure": "a measured one from the Crystallography Open Database"}, "ground_state": {"method": "r²SCAN+U", "program": "dft", "energy_above_hull_meV_per_atom": 0, "magnetic_order": "antiferromagnetic"}, "notes_on_the_results": {"notes": ["In the calculated order, spins are opposed in all of the Fe–Fe pairs at 3.16 Å and in all at 3.24 Å. The real crystal's pattern can be another.", "Spin–orbit coupling is added to the collinear state by second variation. In r²SCAN the spin moments within atomic spheres are Fe ±3.91, O1 ±0.11, O3 ±0.10 μB. This calculation leaves out the U, so its moments and gap differ from the ground state's. Without spin–orbit coupling, and on a rough k-mesh, the gap is about 2.1 eV.", "The easiest direction comes out as c. Spins along [1 0 0.11] cost 0.045 meV per magnetic atom more, and along b, the hardest, 0.119. The barrier between the first two is K = 0.092 MJ/m³. K is less than semilocal functionals usually miss by in an insulator, so which direction is easier isn't settled.", "In meV per magnetic atom, the energy along [1 0 0.11] less that along c is made of +0.0380 from spin–orbit coupling in second variation and +0.0067 from the dipolar fields between the atoms (without a sample's shape). Half the change in each element's spin–orbit energy is Fe +0.0216, Se +0.0151, O +0.0013, F +0.0012. That splits what two elements cause together equally between them, and would add up to the first part if second order were exact.", "Orbital moments are means over a site's atoms, projected on orthogonalised (Löwdin) atomic orbitals, in second variation, and positive where parallel to the atom's spin.", "The dipolar part is summed over the spin density of the run without spin–orbit coupling. It leaves out each atom's field on itself, taking an atom to be all the points that lie nearest to it. With touching spheres as the atoms, it would be +0.0072 meV per magnetic atom, in place of +0.0067.", "In its projected form, r²SCAN sees the spin density only along the direction that is being tested, so a tilt of the spins away from that direction has no exchange field. Symmetry lets the spins cant when they lie along some of these directions. The projected form leaves out the energy of that canting, which can exceed the whole anisotropy, and reverse its sign. Second variation in the multicollinear form, which includes canting but can also give an ion a false anisotropy, above all one of spin ½, would make the whole energy along [1 0 0.11] less that along c +0.097 meV per magnetic atom, in place of +0.045.", "The finest k-mesh has 144 points, with a smearing of 0.05 eV. The directions are compared by their free energies at that smearing. The PAW data and the cutoff, of 627 eV, are the defaults of the DFT code."]}, "run_times": {"this_property": ["r²SCAN single point (48 atoms, 18 k-points, spin-polarised): 9 s on 16 vCPUs (Intel Xeon).", "NumPy and SciPy, dipolar sum over the spin density: 11 s on 16 vCPUs (Intel Xeon).", "r²SCAN single point with force-theorem magnetic anisotropy, continued from the converged state, 3 runs (48 atoms, 18 k-points, spin-polarised): from 39 s to 3.7 min (144-point k-mesh for the non-self-consistent bands) on 16 vCPUs (Intel Xeon), summing to 6.3 min.", "Together these used 1.8 vCPU-hours."]}}